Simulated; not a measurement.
{"formula": "KMo6S8", "space_group": "R-3", "property": "Bader charges", "method": {"name": "r²SCAN, with Bader's analysis of the density", "program": "our DFT code", "known_error": "In our tests on over 100 crystals, our DFT code's and VASP's mean charges of an element differed by 0.01 e in the median, and by about 0.3 e at most, in perchlorates, where our DFT code's match a calculation with all the electrons."}, "notes": ["Sites are numbered by element in the order of the structure's list, and are given only where an element's atoms differ by 0.05 e or more.", "A Bader charge is not an oxidation state: in a salt it's usually smaller, and in an alloy it also counts how the atoms share the space.", "Our own script averages the atoms' charges, and gives any maximum of the density on a bond between two like atoms of a non-metal or metalloid to those atoms.", "Electrons between the atoms, as in an electride, count as an atom's unless the density has a maximum there."], "caution": "The crystal's structure or ground state is in some doubt; see the notes after the results.", "structure": {"cell": {"a": 9.356, "c": 11.699}, "sites": [["K", "3a", 0, 0, 0], ["Mo", "18f", 0.009, 0.1679, 0.4042], ["S", "6c", 0, 0, 0.2478], ["S", "18f", 0.0203, 0.3141, 0.5832]], "relaxed_in": "r²SCAN", "starting_structure": "a calculated one from the Materials Project"}, "values": {"mean_charges_e": {"K": 0.83, "Mo": 1.06, "S": -0.9}, "charges_of_unlike_sites_e": {"S1": -0.8, "S2": -0.93}, "mean_basin_volumes_Å3": {"K": 19.3, "Mo": 13.4, "S": 24.5}}, "ground_state": {"method": "r²SCAN", "program": "our DFT code", "energy_above_hull_meV_per_atom": 29, "magnetic_order": "ferromagnetic", "kind_of_order_is_decided_in_this_method": false}, "notes_on_the_results": {"notes": ["The remaining notes are on the crystal's structure and ground state.", "The magnetic order is undecided, since a rougher run with opposed spins, which are slight within the atomic spheres, ended near or below parallel spins and wasn't followed up. DFT often gives a metal weak moments that the real one lacks, so this one's may not be real."]}, "run_times": {"this_property": ["Our DFT code, r²SCAN single point with Bader charges (15 atoms, 324 k-points, spin-polarised): 50 s on 16 vCPUs (AMD EPYC)."]}}